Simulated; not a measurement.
{"material": "ScNi4Sn", "space_group": "F-43m (216)", "method": "Plane-wave PAW DFT in our DFT code, on a perfect, fully ordered crystal, which may really be disordered, or stable only at another pressure or temperature. The main method, r²SCAN, relaxed it at 0 K within its space group, and searched its primitive cell for a lower electronic or magnetic state. Its Fermi surface is in r²SCAN, PBEsol, LAK (the meta-GGA of Lebeda, Aschebrock and Kümmel), HSE06 and r²SCAN with spin–orbit coupling, all from that structure and any moments, with no further search. Spin–orbit coupling is left out unless it's named. The interpolated bands were cut into sheets at a row of energies, for a thermal mean at 295 K, and Chambers's formula was summed over the electrons' semiclassical orbits on them, without magnetic breakdown. Except in any section on phonons, the scattering isn't calculated. Every state is assumed to have either the same mean free path λ or the same relaxation time, whose size then cancels from the weak-field Hall coefficient. In r²SCAN with spin–orbit coupling the sheets are the program's coarser ones, since the run with the usual ones failed. The Hall tensors for assumed scattering in r²SCAN with spin–orbit coupling, at 295 K, and any bands' parts of them, come instead from further runs, in which our own code summed the weak-field limit of Chambers's formula over the sheets' triangles, with no orbits. Those sheets were cut at the usual accuracy.", "definitions": "The Hall tensor R is that of E = (R B) × J, and is negative for electrons. Its mean is a third of its trace. The Hall density is 1/|eR|, from that mean, and counts the carriers only for a single round pocket. ρλ is the resistivity times an equal path, and its mean is that of the mean conductivity. The Hall mobility is the size of the mean R over the mean resistivity, so in an anisotropic metal it mixes directions. It's left out where the anisotropy is extreme, or puts it above the mobility for every choice of axes. The ballistic conductance is per area of the named plane. x lies along a, y in the plane of a and b, and z at right angles to both.", "tests": "Our tests, as shares of a Hall tensor's largest component (or of 0.5e-10 m³/C, if that is more), for assumed scattering: in the main method, finer meshes and sheets moved about 4,000 metals' tensors at 0 K by a median 0.3%, about one in 100 by over 10%, and the worst by 56%. Our own sum over the triangles stands in for the orbits where the usual sheets failed, where ρλ differs over tenfold between directions, or where the tensors at 0 and 295 K lie very far apart. In PBEsol, VASP with BoltzTraP2 repeated 131 cells of up to 8 atoms within a median 2.5% for equal paths and 5% for equal times, though a tenth were over about 20% off, and the worst 73%. The finer settings moved the mean transverse magnetoresistance at 100 T nm by a median 0.3% of itself and up to 20%, where it's over 0.001%. HSE06's k-mesh is twice as coarse as the others', and neither it nor the phonons' meshes were tested.", "lab_check": "Our Hall coefficients missed their lab check, which was fixed beforehand for equal paths. In 15 nonmagnetic compounds at room temperature, two of them silicides and none an aluminide, the main method's differed from the measured ones by a median 59%, with one sign wrong, and 5 of 14 elements' signs were wrong too. For equal times the compounds' differed by 57%, with no sign wrong. With the phonons' own scattering they differed by 39%, with no sign wrong, in the 14 that gave a value. Most of the measurements are of films or were read off figures, and three doubtful ones were left out. Other studies of three of our worst misses, which we looked for only afterwards, differ from those used by up to tenfold and lie nearer to ours, so these figures may overstate our errors up to twofold.", "doubts": ["Some of these results are doubtful; see the notes after them."], "with_the_phonons'_scattering": {"method": "The linearised Boltzmann equation was solved at 295 K, at each functional's own 0 K lattice and without spin–orbit coupling, with harmonic phonons and their couplings from density-functional perturbation theory. It leaves out thermal expansion, anharmonicity, defects and all other scattering. The mean free path is ρλ over the resistivity, averaged over three axes.", "by_method": {"r²SCAN": {"Hall_coefficient_1e-10_m3_C": 2.69, "resistivity_uohm_cm": 50.3, "mean_free_path_nm": 2.96, "Hall_mobility_cm2_V_s": 5.3, "cell_lengths_A": [6.838, 6.838, 6.838]}}, "the_resistivity's_lab_check": "This method missed its lab check. At room temperature the main method differed from the measured phonon-limited resistivities of 10 compounds by a factor of 1.6 on average (7 too low). Studies of one compound can differ by 70%. It differed from 16 less certain values, most of which include defects' resistance, by a factor of 1.9 on average (15 too low)."}, "Hall_coefficient_at_295_K_for_assumed_scattering_1e-10_m3_C": {"r²SCAN": {"equal_mean_free_paths": 0.571, "equal_relaxation_times": 2.33}, "PBEsol": {"equal_mean_free_paths": -0.454, "equal_relaxation_times": 1.9}, "LAK": {"equal_mean_free_paths": 1.68, "equal_relaxation_times": 2.47}, "HSE06": {"equal_mean_free_paths": 1.62, "equal_relaxation_times": 1.95}, "r²SCAN with spin–orbit coupling": {"equal_mean_free_paths": 0.612, "equal_relaxation_times": 2.32}}, "its_mean_for_equal_paths": {"sign": "The methods disagree on its sign.", "range_across_methods_1e-10_m3_C": 2.13, "as_percent_of_their_mean_size": 220.0, "equal_times_give_the_opposite_sign_in": ["PBEsol"]}, "from_that_mean": {"r²SCAN": {"sign": "as of holes", "Hall_density_1e22_per_cm3": 10.9, "Hall_density_per_atom": 1.46, "Hall_mobility_for_each_nm_of_path_cm2_V_s": 0.383}, "LAK": {"sign": "as of holes", "Hall_density_1e22_per_cm3": 3.71, "Hall_density_per_atom": 0.494, "Hall_mobility_for_each_nm_of_path_cm2_V_s": 1.16}, "HSE06": {"sign": "as of holes", "Hall_density_1e22_per_cm3": 3.84, "Hall_density_per_atom": 0.512, "Hall_mobility_for_each_nm_of_path_cm2_V_s": 1.12}, "r²SCAN with spin–orbit coupling": {"sign": "as of holes", "Hall_density_1e22_per_cm3": 10.2, "Hall_density_per_atom": 1.36, "Hall_mobility_for_each_nm_of_path_cm2_V_s": 0.408}}, "by_band_in_r²SCAN_for_equal_paths": {"about": "The bands near the Fermi level, upwards in energy, but for those with next to no part. Two that a screw axis sticks together on a face of the zone count as one.", "bands": [{"percent_of_the_conductivity": 1.7, "part_of_the_mean_Hall_coefficient_1e-10_m3_C": 0.649}, {"percent_of_the_conductivity": 8.4, "part_of_the_mean_Hall_coefficient_1e-10_m3_C": 1.15}, {"percent_of_the_conductivity": 89.8, "part_of_the_mean_Hall_coefficient_1e-10_m3_C": -1.21}, {"percent_of_the_conductivity": 0.2, "part_of_the_mean_Hall_coefficient_1e-10_m3_C": -0.022}]}, "magnetoresistance": {"about": "The rise of the resistivity in a field, in % and to no finer than 0.001, for equal paths. It depends only on the field times the path. A mean is over fields and currents along x, y and z. These values have no lab check.", "transverse_mean": {"r²SCAN": {"100 T nm": 2.2, "1000 T nm": 43.0}, "PBEsol": {"100 T nm": 2.3, "1000 T nm": 44.0}, "LAK": {"100 T nm": 2.0, "1000 T nm": 43.0}, "HSE06": {"100 T nm": 1.6, "1000 T nm": 42.0}, "r²SCAN with spin–orbit coupling": {"100 T nm": 2.0, "1000 T nm": 42.0}}, "longitudinal_mean": {"r²SCAN": {"100 T nm": 1.2, "1000 T nm": 19.0}, "PBEsol": {"100 T nm": 1.4, "1000 T nm": 22.0}, "LAK": {"100 T nm": 0.98, "1000 T nm": 16.0}, "HSE06": {"100 T nm": 0.85, "1000 T nm": 17.0}, "r²SCAN with spin–orbit coupling": {"100 T nm": 1.1, "1000 T nm": 19.0}}}, "Fermi_surface": {"r²SCAN": {"rho_lambda_1e-16_ohm_m2": 14.9, "mean_speed_1e5_m_s": 2.8, "ballistic_conductance_1e15_S_m2": {"(001)": 0.477, "(110)": 0.508, "(111)": 0.517}}, "PBEsol": {"rho_lambda_1e-16_ohm_m2": 15.0, "mean_speed_1e5_m_s": 2.58, "ballistic_conductance_1e15_S_m2": {"(001)": 0.478, "(110)": 0.506, "(111)": 0.513}}, "LAK": {"rho_lambda_1e-16_ohm_m2": 14.5, "mean_speed_1e5_m_s": 2.87, "ballistic_conductance_1e15_S_m2": {"(001)": 0.492, "(110)": 0.523, "(111)": 0.535}}, "HSE06": {"rho_lambda_1e-16_ohm_m2": 14.5, "mean_speed_1e5_m_s": 4.49, "ballistic_conductance_1e15_S_m2": {"(001)": 0.489, "(110)": 0.525, "(111)": 0.533}}, "r²SCAN with spin–orbit coupling": {"rho_lambda_1e-16_ohm_m2": 15.0, "mean_speed_1e5_m_s": 2.74, "ballistic_conductance_1e15_S_m2": {"(001)": 0.476, "(110)": 0.505, "(111)": 0.515}}}, "at_0_K": {"Hall_coefficient_1e-10_m3_C": {"r²SCAN": {"equal_mean_free_paths": 1.82, "equal_relaxation_times": 2.75}}, "largest_change_of_a_component_with_finer_meshes_and_sheets_in_r²SCAN": {"equal_mean_free_paths": {"1e-10_m3_C": 0.002, "percent_of_the_largest_component": 0.1}, "equal_relaxation_times": {"1e-10_m3_C": 0.007, "percent_of_the_largest_component": 0.2}}}, "copper_calculated_likewise": {"Hall_coefficient_at_295_K_1e-10_m3_C": {"with_the_phonons'_scattering": {"r²SCAN": -0.399, "PBEsol": -0.389, "RPBE": -0.477}, "equal_mean_free_paths": {"r²SCAN": -0.357, "PBEsol": -0.358, "LAK": -0.35, "HSE06": -0.375}, "equal_relaxation_times": {"r²SCAN": -0.452, "PBEsol": -0.453, "LAK": -0.444, "HSE06": -0.472}}, "transverse_magnetoresistance_at_100_T_nm_percent": {"r²SCAN": 0.027, "PBEsol": 0.027, "LAK": 0.027, "HSE06": 0.028}}, "structure_in_r²SCAN": {"conventional_cell": {"lengths_A": [6.8376, 6.8376, 6.8376], "angles_deg": [90.0, 90.0, 90.0]}, "primitive_vectors_A": [[0.0, 3.4188, 3.4188], [3.4188, 0.0, 3.4188], [3.4188, 3.4188, 0.0]], "fractional_sites": [["Sc", 0.0, 0.0, 0.0], ["Ni", 0.6249, 0.6249, 0.6249], ["Ni", 0.6249, 0.6249, 0.1252], ["Ni", 0.6249, 0.1252, 0.6249], ["Ni", 0.1252, 0.6249, 0.6249], ["Sn", 0.25, 0.25, 0.25]]}, "notes_on_the_results": {"doubts": ["In HSE06 the program warned of a possible lower state, with a gap or unpaired spins, though true metals can get that warning too. None was searched for.", "In r²SCAN its bands' parts of the mean Hall coefficient for equal paths nearly cancel, so unequal scattering could change even its sign."]}, "run_times": ["r²SCAN relaxation of the crystal, with a search for lower electronic states, in our DFT code (6 atoms): 139 s on 32 vCPUs (Intel Xeon).", "r²SCAN Fermi sheets at 295 K, with their orbits in a magnetic field, in our DFT code (6 atoms): 193 s on 16 vCPUs (AMD EPYC).", "r²SCAN Fermi sheets at 0 K, with their orbits in a magnetic field, in our DFT code, 2 runs (6 atoms): 11 to 19 s each on 16 vCPUs (AMD EPYC, AMD EPYC 9R45).", "PBEsol Fermi sheets at 295 K, with their orbits in a magnetic field, in our DFT code (6 atoms): 380 s on 16 vCPUs (Intel Xeon).", "LAK Fermi sheets at 295 K, with their orbits in a magnetic field, in our DFT code (6 atoms): 127 s on 16 vCPUs (Intel Xeon).", "HSE06 Fermi sheets at 295 K, with their orbits in a magnetic field, in our DFT code (6 atoms): 107 s on 16 vCPUs (AMD EPYC).", "r²SCAN with spin–orbit coupling Fermi sheets at 295 K, with their orbits in a magnetic field, in our DFT code, in which at least one calculation stopped for want of memory: 130 s on 16 vCPUs (AMD EPYC).", "r²SCAN with spin–orbit coupling Fermi sheets at 295 K, with their orbits in a magnetic field, in our DFT code (6 atoms): 89 s on 16 vCPUs (AMD EPYC 9755).", "r²SCAN phonons and their Hall coefficient, in our DFT code (6 atoms): 1,045 s on 32 vCPUs (Intel Xeon).", "r²SCAN with spin–orbit coupling Fermi sheets at 295 K, for the sum over their triangles, in our DFT code (6 atoms): 402 s on 16 vCPUs (AMD EPYC)."]}